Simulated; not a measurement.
{"formula": "GeV4S8", "space_group": "F-43m", "property": "surface energy and band edges", "of": {"face": "(1 0 0)", "termination": "2 S, with 2 S at 0.09 Å and 2 V at 0.24 Å beneath it as cut"}, "method": {"name": "r²SCAN on a slab, with HSE06 for the band edges that are marked so", "program": "dft", "known_error": "Magnets with a gap are untested, and on ten faces of other crystals ionisation energies were on average 0.8 eV too low in r²SCAN and 0.4 eV off in HSE06, and up to 1.7 and 1.1 too low."}, "notes": ["Those differ slightly, which adds to the error of any difference between the runs, and can by itself fail a check.", "The slab was started in the crystal's magnetic order, and no other was tried at the face.", "The moments are sizes, for each element's outermost atoms, however deep those lie. Each is within a sphere whose radius is about 0.4 of its atom's shortest bond, so a change in that bond at the face changes the value by that alone.", "The cut breaks 8.4 V–S (2.55 Å) bonds per nm², for the two new faces together.", "The slab's atoms weren't shaken in DFT, so any distortion that orders the orbitals at the face may have been missed. In our tests with a U on six faces whose ions have a choice of orbitals, shaking lowered two surface energies, by 12 and 23%.", "The slab is bare and stoichiometric. A learned potential (PET-OMat) chose its cut and starting positions, from which r²SCAN relaxed it, with its middle held. A reconstruction may have been missed.", "The remaining notes are on the crystal's structure and ground state.", "r²SCAN can choose the wrong magnetic order, or give one to a crystal that really has none."], "caution": "Some of these results are doubtful; see the notes after them.", "structure": {"cell": {"a": 9.794}, "sites": [["Ge", "4a", 0, 0, 0], ["V", "16e", 0.3925, 0.3925, 0.3925], ["S", "16e", 0.134, 0.134, 0.134], ["S", "16e", 0.626, 0.626, 0.626]], "relaxed_in": "r²SCAN", "starting_structure": "a calculated one from the Materials Project", "slab": {"atoms": 78, "thickness_A": 29.6, "surface_cell": {"a": 6.89, "b": 6.89, "gamma": 90.0}}}, "values": {"surface_energy_J_per_m2": 0.39, "ionisation_energy_eV": 5.29, "electron_affinity_eV": 5.15, "ionisation_energy_hse06_eV": 5.95, "electron_affinity_hse06_eV": 4.91, "gap_at_face_eV": 0.14, "tensile_surface_stress_averaged_over_directions_N_per_m": 1.2, "outer_atoms_move_out_from_slab_middle_A": {"S": 0.01}, "moment_within_spheres_of_topmost_atoms_μB": {"V": 1.31}, "their_moment_within_spheres_in_the_crystal_μB": {"V": 1.38}}, "ground_state": {"method": "r²SCAN", "program": "dft", "energy_above_hull_meV_per_atom": 4, "magnetic_order": "antiferromagnetic", "kind_of_order_is_decided_in_this_method": false}, "notes_on_the_results": {"notes": ["In HSE06 the crystal and the slab may have their open shells in different states, so its band edges are less sure.", "The remaining notes are on the crystal's structure and ground state.", "The magnetic order is undecided, since the states that were compared may fill their orbitals differently.", "In its magnetic order, a distortion strains the crystal by up to 0.9% and shifts atoms by up to 0.03 Å, which is averaged out in the structure that is given.", "Calculated moments can open a gap as narrow as this crystal's in one that is really a metal, as r²SCAN's do in TaSe₂, though a real gap may also be wider."]}, "run_times": {"this_property": ["The learned potential PET-OMat, first guess at the structure, which DFT may not use (26 atoms): 12 s on 4 vCPUs (AMD EPYC).", "The learned potential PET-OMat, screening and relaxations of candidate slabs, 4 runs: from 70 s (at most 96 atoms, 1 face) to 3.6 min (at most 200 atoms, 2 faces) on 16 vCPUs, summing to 8.2 min.", "r²SCAN relaxation in a fixed cell, 4 runs (spin-polarised, cell with vacuum): from 49 s (52 atoms, 16 k-points, 6 steps) to 4.3 min (78 atoms, 12 k-points, 5 steps) on 16 vCPUs (AMD EPYC), summing to 9.4 min.", "r²SCAN single point, 12 runs (spin-polarised): from 13 s (26 atoms, 75 k-points) to 4.8 min (130 atoms, 9 k-points, cell with vacuum) on 16 vCPUs (AMD EPYC), summing to 15 min.", "r²SCAN single point with band energies, 4 runs (spin-polarised): from 14 s (26 atoms, 75 k-points, bands at 1 k-point) to 8.6 min (130 atoms, 9 k-points, bands at 10 k-points, cell with vacuum) on 16 vCPUs (AMD EPYC), summing to 14 min.", "r²SCAN single point with band energies (26 atoms, 3×3×3 k-mesh, bands at 1 k-point, spin-polarised): 30 s on 4 vCPUs (AMD EPYC).", "HSE06 single point with band energies (26 atoms, 3×3×3 k-mesh, bands at 4 k-points, spin-polarised): 7.7 min on 16 vCPUs (AMD EPYC).", "HSE06 single point with band energies (26 atoms, 3×3×3 k-mesh, bands at 4 k-points, spin-polarised): 8.7 min on 32 vCPUs (AMD EPYC).", "PBEsol+U single point, 3 runs (26 atoms, 8 k-points, spin-polarised): 32 to 77 s each on 4 vCPUs (AMD EPYC), summing to 2.4 min.", "PBEsol+U search for the lowest filling of the orbitals (26 atoms, 8 k-points, spin-polarised, light settings): 8.3 min on 4 vCPUs (AMD EPYC).", "PBEsol+U single point (26 atoms, 8 k-points, spin-polarised): 25 s on 4 vCPUs (AMD EPYC).", "HSE06 single point, with its SCF unconverged (52 atoms, 9 k-points, spin-polarised, cell with vacuum): 11 min on 16 vCPUs (AMD EPYC).", "HSE06 single point (52 atoms, 9 k-points, spin-polarised, cell with vacuum): 5.8 h on 16 vCPUs (AMD EPYC).", "r²SCAN relaxation in a fixed cell, 2 runs (spin-polarised, cell with vacuum): 20 min (52 atoms, 12 k-points, 7 steps) and 3.4 h (130 atoms, 9 k-points, 5 steps) on 16 vCPUs (AMD EPYC).", "HSE06 single point, unfinished (52 atoms, 6 k-points, spin-polarised, cell with vacuum): 5.0 h on 16 vCPUs (AMD EPYC).", "HSE06 single point, out of memory (78 atoms, 4 k-points, spin-polarised, cell with vacuum): 14 s on 32 vCPUs (AMD EPYC).", "Together these used 257 vCPU-hours.", "These runs were for 3 cuts of its faces together."]}}